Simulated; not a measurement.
{"property": "binding energies and charge levels of a defect pair", "host": "monoclinic ZrO₂", "formula": "ZrO2", "space_group": "P2_1/c", "defect": "Hf on a site of Zr next to Mg on a site of Zr", "symbol": "Hf_Zr–Mg_Zr", "method": "The defects' values and the gaps are calculated by DFT, and not measured. The main ones are the hybrid HSE06's, with PBE0's and r²SCAN's beside them where those were obtained. The program is the DFT code, a plane-wave PAW code, at 420 eV, with one mean-value k-point in each supercell. In every functional the cell is held at r²SCAN's lattice, and the host's sites and the distances between them are r²SCAN's. At each charge r²SCAN relaxed many starts in the small cell (sites, bonds made or broken, spins and random moves), and the best of those in the main cell. HSE06 then relaxed the best few at the charges that might be stable, with further starts where a carrier might settle on one atom. PBE0, whose gap is wider, relaxed HSE06's lowest states again. Charged cells have Kumagai and Oba's correction (Phys. Rev. B 89, 195205), by our own code, with the static permittivity. Band edges are the perfect crystal's in the same functional, a hybrid's from a coarse mesh plus r²SCAN's change to a fine one, and they aren't shifted to the measured gap. As a check of the size, r²SCAN's lowest structures were relaxed again in the large cell. There is no spin–orbit coupling, dispersion term or vibrational energy. Each run's spin is collinear and fixed. Open shells with no net spin were tried only on dangling bonds in a covalent crystal, or where some moments had turned over by themselves. Holes on separate anions were mostly tried only with parallel spins, so their net spin is undecided.", "known_error": "Against 60 measured levels of pairs, most of them in Si and none a deep one in an oxide, this method's HSE06 missed by 0.09 eV on average and by at most 0.42, so close levels or spins may be in the wrong order, and 14 of the 60 came out metastable or at or beyond a band's edge. Against 18 measured binding energies HSE06 missed by 0.21 eV on average and by at most 0.74, nearly always binding too strongly. Other functionals' values weren't checked against measurements. Levels in wide-gap oxides and nitrides are probably less sure, since they move with the share of exact exchange. The large cell moved about 95% of r²SCAN's levels and bindings by 0.09 eV or less, though it tends to move a layered host's further. Searching 61 defects again, with three times the random moves, found a lower state in HSE06 for 5 of them, by 0.2 to 0.5 eV, and at 7 of 183 stable charges.", "definitions": "The two parts are nearest neighbours of their kinds of site, and an interstitial lies beside its partner or on an atom beside it. A binding energy is the separate parts' energy less the pair's, so it's positive where they attract. At a fixed charge the parts share it in the cheapest way that their counted states allow, which may leave a hole (h⁺) or an electron (e⁻) to the crystal. At a given Fermi level each has its own stable charge, and electrons come and go at that level. A neutral defect is the lowest of its neutral state and its charged ones with their carriers given to the crystal, at the band's edge or self-trapped. Each charge has the lowest sites, shape and spin that were found for it, so a level may join states on unlike sites. Levels are thermodynamic. Stable charges, structures and unlabelled values are HSE06's. A level at or just beyond an edge is of a localised state, and may lie inside the real gap, above all where HSE06's is too narrow. Another functional's values are for the same charges, from its own valence band, and may lie outside its own gap. They're left out where no such state was obtained in it, or its lowest isn't counted. A state isn't counted if a carrier has over 30% of its weight spread on the far half of the atoms, so shallow, hydrogen-like levels are missing, and such a donor or acceptor shows as charged across the gap. Nor is one in which the host breaks down at an extreme charge, by joining its anions with more holes than the parts bring or by further atoms leaving their sites, though most that have a milder charge's shape do count, as do most pairs with v_O at +2. Such states weren't searched in full. A state's energy is its cell's less the perfect cell's, with its electrons exchanged at the valence band's top and no reservoir for its atoms. Its nearest atoms are in Å from its middle. An atom's moment is the spin in its share of the cell, which can be a neighbour's dangling bond's. A small v is a vacancy.", "notes_with_values_in_HSE06_unless_they_name_another_method": ["Some of these results are doubtful; see the notes after them."], "band_gap_eV": {"HSE06": 5.21, "PBE0": 5.97, "r2SCAN": 4.16}, "binding_energies": {"at_fixed_charge": [{"reaction": "Hf_Zr(0) + Mg_Zr(+1) → Hf_Zr–Mg_Zr(+1)", "binding_eV": {"HSE06": 0.0, "PBE0": 0.01}}, {"reaction": "Hf_Zr(0) + Mg_Zr(0) → Hf_Zr–Mg_Zr(0)", "binding_eV": {"HSE06": 0.0, "PBE0": 0.0, "r2SCAN": 0.0, "r2SCAN_in_the_large_cell": 0.0}}, {"reaction": "Hf_Zr(0) + Mg_Zr(-2) → Hf_Zr–Mg_Zr(-2)", "binding_eV": {"HSE06": 0.03, "PBE0": 0.03, "r2SCAN": 0.03, "r2SCAN_in_the_large_cell": 0.01}}], "by_fermi_level_in_HSE06": [{"fermi_level": "the host's own trapped hole's", "reaction": "Hf_Zr(0) + Mg_Zr(+2) + e⁻ → Hf_Zr–Mg_Zr(+1)", "binding_eV": {"HSE06": -0.05}}, {"fermi_level": "mid-gap", "reaction": "Hf_Zr(0) + Mg_Zr(-2) → Hf_Zr–Mg_Zr(-2)", "binding_eV": {"HSE06": 0.03}}, {"fermi_level": "the conduction band's bottom", "reaction": "Hf_Zr(0) + Mg_Zr(-2) → Hf_Zr–Mg_Zr(-2)", "binding_eV": {"HSE06": 0.03}}], "between_neutral_defects_in_HSE06": {"binding_eV": {"HSE06": 0.0}, "with_their_carriers_in_the_crystal": []}, "further_apart_in_r2SCAN": {"charge": -2, "about": "Some pairings beyond nearest neighbours, on the nearest pair's kinds of site, each relaxed once at its spin, with no search. A negative energy means that it's bound more strongly.", "pairings": [{"sites_apart_Å": 4.56, "energy_above_the_nearest_pair_eV": {"r2SCAN": 0.0}}]}}, "stable_charges_in_HSE06": [1, 0, -2], "charge_transition_levels": [{"transition": "(+1/0)", "above_valence_band_eV": {"HSE06": 0.67, "PBE0": 1.05}, "below_conduction_band_in_HSE06_eV": 4.54}, {"transition": "(0/-2)", "above_valence_band_eV": {"HSE06": 1.34, "PBE0": 1.73, "r2SCAN": 0.55, "r2SCAN_in_the_large_cell": 0.57}, "below_conduction_band_in_HSE06_eV": 3.86}], "levels_of_metastable_charges_between": [{"transition": "(0/-1)", "above_valence_band_eV": {"HSE06": 1.69, "r2SCAN": 0.75}, "below_conduction_band_in_HSE06_eV": 3.52}, {"transition": "(-1/-2)", "above_valence_band_eV": {"HSE06": 0.99, "r2SCAN": 0.35}, "below_conduction_band_in_HSE06_eV": 4.21}], "parts_alone": {"Hf_Zr": {"stable_charges_in_HSE06": [0], "charge_transition_levels": []}, "Mg_Zr": {"stable_charges_in_HSE06": [2, 1, 0, -2], "charge_transition_levels": [{"transition": "(+2/+1)", "above_valence_band_eV": {"HSE06": 0.23, "PBE0": 0.61}, "below_conduction_band_in_HSE06_eV": 4.98}, {"transition": "(+1/0)", "above_valence_band_eV": {"HSE06": 0.66, "PBE0": 1.04}, "below_conduction_band_in_HSE06_eV": 4.55}, {"transition": "(0/-2)", "above_valence_band_eV": {"HSE06": 1.36, "PBE0": 1.74, "r2SCAN": 0.57, "r2SCAN_in_the_large_cell": 0.57}, "below_conduction_band_in_HSE06_eV": 3.85}], "levels_of_metastable_charges_between": [{"transition": "(0/-1)", "above_valence_band_eV": {"HSE06": 1.71, "PBE0": 2.09, "r2SCAN": 0.77, "r2SCAN_in_the_large_cell": 0.79}, "below_conduction_band_in_HSE06_eV": 3.5}, {"transition": "(-1/-2)", "above_valence_band_eV": {"HSE06": 1.0, "PBE0": 1.39, "r2SCAN": 0.36, "r2SCAN_in_the_large_cell": 0.35}, "below_conduction_band_in_HSE06_eV": 4.2}]}}, "states": [{"method": "HSE06", "charge": 1, "stable_for_fermi_levels_eV": [0.0, 0.67], "net_spin_μB": 1, "structure": "One Hf lies on a 7-fold site of Zr, with 7 O at 2.05 to 2.28 Å. One Mg lies 0.31 Å from a 7-fold site of Zr, with 7 O at 2.02 to 2.45 Å. Those two atoms are 3.18 Å apart. Of the host's other atoms, these have drawn together: O–O from 2.80 to 1.43 Å. Of the host's other atoms, these have drawn apart: O–Zr from 2.16 to 3.14 Å. Its largest moments, in μB, are 0.74 on O and 0.17 on O.", "energy_eV": {"HSE06": -9267.001}, "of_which_Kumagai_Oba_correction_eV": 0.013, "nearest_atoms": ["Hf 1.01 1.22 0.20", "Mg -1.01 -1.22 -0.20", "O -0.50 0.14 1.21", "O 2.21 -0.26 -0.56", "O -2.48 -2.64 -0.35", "O 2.69 2.37 0.52", "O -2.84 -0.28 -0.59", "O -0.08 0.20 -1.47", "O 0.28 -2.53 -1.29", "O 1.81 0.51 2.07", "O 0.33 2.72 -1.20", "O -0.22 -2.49 1.44", "O -0.12 2.79 1.40", "O -2.37 -2.51 -1.77"], "next_state_found": {"method": "HSE06", "higher_by_eV": {"HSE06": 1.42}, "net_spin_μB": 3, "structure": "One Hf lies on a 7-fold site of Zr, with 7 O at 2.08 to 2.25 Å. One Mg lies on a 7-fold site of Zr, with 7 O at 2.07 to 2.38 Å. Those two atoms are 3.31 Å apart. Its largest moments, in μB, are 0.89 on O, 0.87 on O and 0.78 on O."}}, {"method": "HSE06", "charge": 0, "stable_for_fermi_levels_eV": [0.67, 1.34], "net_spin_μB": 0, "structure": "One Hf lies on a 7-fold site of Zr, with 7 O at 2.05 to 2.27 Å. One Mg lies on a 7-fold site of Zr, with 7 O at 2.04 to 2.38 Å. Those two atoms are 3.23 Å apart. Of the host's other atoms, these have drawn together: O–O from 2.80 to 1.46 Å. Of the host's other atoms, these have drawn apart: O–Zr from 2.16 to 3.05 Å.", "energy_eV": {"HSE06": -9266.334}, "of_which_Kumagai_Oba_correction_eV": 0, "nearest_atoms": ["Hf 1.08 1.18 0.21", "Mg -1.08 -1.18 -0.21", "O -0.43 0.11 1.23", "O 2.31 -0.28 -0.54", "O -2.88 -0.23 -0.59", "O -2.30 -2.85 -0.32", "O 2.79 2.34 0.53", "O 0.00 0.18 -1.45", "O 1.90 0.48 2.08", "O 0.42 2.70 -1.18", "O -0.01 2.76 1.43", "O 0.40 -2.55 -1.27", "O -2.22 -2.48 -1.72", "O -0.10 -2.52 1.48"]}, {"method": "HSE06", "charge": -1, "stable_for_fermi_levels_eV": null, "net_spin_μB": 1, "structure": "One Mg lies on a 7-fold site of Zr, with 7 O at 2.02 to 2.61 Å. One Hf lies on a 7-fold site of Zr, with 7 O at 2.05 to 2.24 Å. Those two atoms are 3.69 Å apart. Its largest moments, in μB, are 0.88 on O.", "energy_eV": {"HSE06": -9264.642}, "of_which_Kumagai_Oba_correction_eV": 0.134}, {"method": "HSE06", "charge": -2, "stable_for_fermi_levels_eV": [1.34, 5.21], "net_spin_μB": 0, "structure": "One Hf lies on a 7-fold site of Zr, with 7 O at 2.09 to 2.28 Å. One Mg lies on a 7-fold site of Zr, with 7 O at 2.03 to 2.53 Å. Those two atoms are 3.44 Å apart.", "energy_eV": {"HSE06": -9263.649}, "of_which_Kumagai_Oba_correction_eV": 0.426, "nearest_atoms": ["Hf -1.35 -0.18 1.05", "Mg 1.35 0.18 -1.05", "O 3.04 -0.91 -0.79", "O -3.12 0.91 0.79", "O -2.58 -1.68 1.82", "O 2.46 1.76 -1.87", "O 0.13 -1.37 0.13", "O -2.18 -0.87 -0.80", "O 2.07 0.93 0.83", "O -0.72 1.28 2.50", "O -0.33 1.36 -0.10", "O 0.58 -1.25 -2.56", "O -0.25 -1.24 2.74", "O 0.05 1.37 -2.86"]}], "search": {"charges_tried": [-4, -3, -2, -1, 0, 1, 2], "r2SCAN_relaxations_in_the_small_cell": 360, "r2SCAN_relaxations_in_the_main_cell": 43, "HSE06_relaxations": 39}, "host_crystal": {"lattice": "relaxed in r²SCAN", "primitive_cell_Å": ["5.1540 0.0000 -0.0098", "0.0000 5.2256 0.0000", "-0.8618 0.0000 5.2606"], "atoms_Å": ["Zr 0.9036 0.2201 1.5249", "Zr 3.3885 5.0055 3.7259", "Zr 3.8195 2.8328 1.0956", "Zr 0.4727 2.3927 4.1552", "O -0.1904 3.8812 2.7459", "O 4.4826 1.3444 2.5049", "O 4.0516 1.2684 5.1352", "O 0.2405 3.9572 0.1156", "O 1.6574 0.8734 3.4432", "O 2.6348 4.3522 1.8076", "O 2.2039 3.4861 4.4379", "O 2.0883 1.7394 0.8129"], "static_permittivity_in_r2SCAN_xx_yy_zz": [22.5, 21.0, 16.8], "supercells": {"small": {"atoms": 72, "nearest_image_Å": 9.6}, "main": {"atoms": 144, "nearest_image_Å": 12.5, "matrix": [[-1, -2, -1], [1, -2, 1], [-2, 1, 1]], "k_point": [0.23, -0.23, 0.208]}, "large": {"atoms": 288, "nearest_image_Å": 16}}}, "notes_on_the_results": {"notes_with_values_in_HSE06_unless_they_name_another_method": ["Hf_Zr–Mg_Zr(+1) has more bonds between the host's anions than at -2, so its further holes may be held by the rearranged host as much as by the defect.", "Hf_Zr–Mg_Zr(+1) has a state in which atoms of the host have joined or left their sites to take the further holes, which isn't counted. It would lie under the less positive charges for a Fermi level below 0.90 eV. The state that is given lies 0.24 eV above it.", "Hf_Zr–Mg_Zr(+2) has a state in which atoms of the host have joined or left their sites to take the further holes, which isn't counted. It would lie under the less positive charges for a Fermi level below 1.06 eV.", "Mg_Zr(+2) has more bonds between the host's anions than at -2, so its further holes may be held by the rearranged host as much as by the defect.", "Mg_Zr(+1) has more bonds between the host's anions than at -2, so its further holes may be held by the rearranged host as much as by the defect.", "Mg_Zr(+1) has a state in which atoms of the host have joined or left their sites to take the further holes, which isn't counted. It would lie under the less positive charges for a Fermi level below 0.91 eV. The state that is given lies 0.25 eV above it.", "Mg_Zr(+2) has a state in which atoms of the host have joined or left their sites to take the further holes, which isn't counted. It would lie under the less positive charges for a Fermi level below 0.95 eV. The state that is given lies 1.01 eV above it.", "In HSE06 the host traps a hole by itself, 0.17 eV from the band's edge, so a further one that a defect holds no more than 0.05 eV deeper isn't counted."]}, "run_times": ["search of many r²SCAN relaxations, four at a time, in the small cell, 10 runs (72 atoms): 470 to 1,388 s each on 16 vCPUs (AMD EPYC).", "r²SCAN relaxation, in the main cell, 45 runs: 39 to 475 s each on 8 vCPUs (AMD EPYC).", "HSE06 band edges, in the primitive cell (12 atoms): 15 s on 32 vCPUs (AMD EPYC).", "r²SCAN band edges, in the primitive cell, 2 runs (12 atoms): 4 to 33 s each on 32 vCPUs (AMD EPYC).", "HSE06 relaxation, in the main cell, 40 runs: 6 to 34 s each on one H100.", "r²SCAN relaxation, in the large cell, 5 runs: 4 to 12 s each on one H100.", "PBE0 relaxation, in the main cell, 5 runs: 5 to 17 s each on one H100.", "PBE0 band edges, in the primitive cell (12 atoms): 13 s on 32 vCPUs (AMD EPYC)."]}